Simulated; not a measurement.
{"material": "Ca(111) on V-ended V₂AlC(0001) (211 MAX structure)", "family": "metal films on conducting carbides and nitrides", "design": {"metal": "Ca(111)", "substrate": "V2AlC(0001):V"}, "interface": "Ca(111) on V-ended V₂AlC(0001) (211 MAX structure)", "metal_structure": "fcc", "model": "A clean film on a clean face, at 0 K. It is strained to a common cell with at least six of its atoms to a layer, and never to a smaller one or a multiple of that, even where the two lattices match, so it usually meets the face at many different sites. The work of adhesion is the work to part them, or twice the metal's surface energy if that is less. The contact angle follows from it by the Young–Dupré equation.", "method": "r²SCAN+rVV10 with PAW at 450 eV, in the DFT code. The learned potential PET-MAD searched for the face's reconstruction and the film's placing, and DFT relaxed the lowest that it found, with the ceramic's lower half held and the film's outer layers rigid. There is no dipole correction. Each material's crystal and surface energy, and an insulator's band edges, were calculated once beforehand, and aren't among this design's timed runs.", "check_against_measurements": {"summary": "The work of adhesion was compared with published wetting, mostly read at second hand (Samsonov 1980, Xiao 1996, Nicholas 1998, Frage 2002, and others). Nearly all is of liquid drops, whose works were divided by 0.78, the median ratio of the liquids' measured tensions to the calculated surface energies. Only six pairs on these crystals were scored, too few for a verdict. Changes between Ag, Cu, Co and Ni on TiN were 0.89 J/m² off, against 1.68 for predicting none. The one change of substrate was 2.7 J/m² off, against a single doubtful angle for Co on ZrN, so the least change is supported only for a change of metal. On TiN and TiC, Ag, Cu, Co and Sn came out 0.5 to 1.2 J/m² too high. Pairs that reacted in the laboratory or were disputed were left out, though some are allowed here, such as Co on TiC. The angle was not scored, and the height is unchecked. Those six are all on the rock salt structure. Two that were found later, Cu on Mo₂C and Ag on Ti₂SnC, were missed by 0.1 and 0.2 J/m². The second was calculated to wet fully, so its value is just twice silver's surface energy. The other structures are unchecked, as are films of Sb, Bi and compounds.", "properties": {"work of adhesion": {"bar": "missed, with an error in a change of 1.30 J/m² where at most 0.45 was allowed, on 4 independent changes where 8 were needed", "least_change_taken_as_resolved": "1.5 J/m²"}}}, "warnings": ["This face's ending names its highest atoms, or an ionic crystal's highest cation, which needn't make up its whole outer plane."], "work_of_adhesion_J_per_m2": 1.12, "work_to_part_J_per_m2": 2.33, "work_to_part_before_sides_relax_J_per_m2": 2.4, "work_to_part_by_PET_MAD_J_per_m2": 2.26, "given_back_as_sides_relax_J_per_m2": {"film": 0.02, "ceramic": 0.04}, "contact_angle_degrees": 0, "metal_surface_energy_J_per_m2": 0.56, "ceramic_surface_energy_mean_of_both_faces_J_per_m2": 2.72, "first_layer_above_highest_ceramic_atom_angstrom": 2.73, "first_layer_to_nearest_ceramic_atom": {"Ca–Al": {"least_angstrom": 7.19, "mean_angstrom": 7.25, "film_atoms": 7, "film_atoms_near_the_least": 7, "near_means_within_angstrom": 0.35}, "Ca–V": {"least_angstrom": 2.9, "mean_angstrom": 3.03, "film_atoms": 7, "film_atoms_near_the_least": 7, "near_means_within_angstrom": 0.35}, "Ca–C": {"least_angstrom": 3.85, "mean_angstrom": 4.0, "film_atoms": 7, "film_atoms_near_the_least": 7, "near_means_within_angstrom": 0.35}}, "in_the_top_angstrom_of_a_cell_of_the_bare_face": "1 V", "area_angstrom2": 93.4, "film_principal_strains": [0.0004, 0.0004], "angle_as_laid_between_film_shortest_in_plane_bond_and_face_shortest_repeat_degrees": 5.2, "k_mesh": [3, 3, 1], "crystals": ["V₂AlC is indexed in P63/mmc, with a = 2.880 Å, c = 13.098 Å, as DFT relaxed it. It started from the Materials Project's entry mp-1025497, which PET-MAD relaxed first."], "structure_relaxed_by_PET_MAD": {"cell_angstrom": [[-7.2, -7.482, 0.0], [2.88, -9.977, 0.0], [0.0, 0.0, 34.503]], "elements": ["Al", "Al", "Al", "Al", "Al", "Al", "Al", "Al", "Al", "Al", "Al", "Al", "Al", "V", "V", "V", "V", "V", "V", "V", "V", "V", "V", "V", "V", "V", "C", "C", "C", "C", "C", "C", "C", "C", "C", "C", "C", "C", "C", "V", "V", "V", "V", "V", "V", "V", "V", "V", "V", "V", "V", "V", "Al", "Al", "Al", "Al", "Al", "Al", "Al", "Al", "Al", "Al", "Al", "Al", "Al", "V", "V", "V", "V", "V", "V", "V", "V", "V", "V", "V", "V", "V", "C", "C", "C", "C", "C", "C", "C", "C", "C", "C", "C", "C", "C", "V", "V", "V", "V", "V", "V", "V", "V", "V", "V", "V", "V", "V", "Ca", "Ca", "Ca", "Ca", "Ca", "Ca", "Ca", "Ca", "Ca", "Ca", "Ca", "Ca", "Ca", "Ca", "Ca", "Ca", "Ca", "Ca", "Ca", "Ca", "Ca", "Ca", "Ca", "Ca", "Ca", "Ca", "Ca", "Ca"], "positions_angstrom": [[-2.879, -13.303, 5.5], [-4.319, -10.809, 5.5], [-5.759, -8.315, 5.5], [-1.439, -10.809, 5.5], [-2.879, -8.315, 5.5], [-4.319, -5.821, 5.5], [0.001, -8.315, 5.5], [-1.439, -5.821, 5.5], [-2.879, -3.327, 5.5], [1.441, -5.821, 5.5], [0.001, -3.327, 5.5], [1.441, -10.809, 5.5], [-4.319, -15.797, 5.5], [-1.44, -14.133, 7.651], [-2.88, -11.639, 7.651], [-4.32, -9.145, 7.651], [-0.0, -11.639, 7.651], [-1.44, -9.145, 7.651], [-2.88, -6.651, 7.651], [1.44, -9.145, 7.651], [-0.0, -6.651, 7.651], [-1.44, -4.157, 7.651], [-4.32, -14.133, 7.651], [-5.76, -11.639, 7.651], [-0.0, -1.663, 7.651], [-5.76, -6.651, 7.651], [-2.88, -14.965, 8.779], [-4.32, -12.471, 8.779], [-5.76, -9.977, 8.779], [-1.44, -12.471, 8.779], [-2.88, -9.977, 8.779], [-4.32, -7.482, 8.779], [-0.0, -9.977, 8.779], [-1.44, -7.482, 8.779], [-2.88, -4.988, 8.779], [1.44, -7.482, 8.779], [-0.0, -4.988, 8.779], [-1.44, -2.494, 8.779], [-0.0, -0.0, 8.779], [-2.88, -13.302, 9.905], [-4.32, -10.808, 9.905], [-5.76, -8.314, 9.905], [-1.44, -10.808, 9.905], [-2.88, -8.314, 9.905], [-4.32, -5.82, 9.905], [0.0, -8.314, 9.905], [-1.44, -5.82, 9.905], [-2.88, -3.326, 9.905], [1.44, -5.82, 9.905], [0.0, -3.326, 9.905], [1.44, -10.808, 9.905], [-4.32, -15.796, 9.905], [-1.446, -14.134, 12.091], [-2.898, -11.655, 12.077], [-4.331, -9.153, 12.075], [-0.001, -11.652, 12.071], [-1.45, -9.152, 12.059], [-2.888, -6.638, 12.076], [1.457, -9.152, 12.064], [-0.001, -6.635, 12.065], [-1.444, -4.145, 12.081], [-4.318, -14.136, 12.082], [-5.768, -11.639, 12.08], [0.01, -1.671, 12.078], [-5.751, -6.655, 12.085], [-2.885, -13.32, 14.304], [-4.35, -10.822, 14.275], [-5.759, -8.328, 14.284], [-1.462, -10.852, 14.222], [-2.917, -8.308, 14.226], [-4.329, -5.81, 14.304], [0.013, -8.307, 14.184], [-1.448, -5.783, 14.255], [-2.885, -3.345, 14.291], [1.455, -5.8, 14.266], [0.006, -3.327, 14.288], [1.464, -10.844, 14.237], [-4.284, -15.797, 14.271], [-2.878, -14.971, 15.47], [-4.312, -12.481, 15.443], [-5.762, -9.977, 15.456], [-1.45, -12.48, 15.426], [-2.888, -9.976, 15.347], [-4.321, -7.472, 15.422], [-0.007, -9.99, 15.282], [-1.438, -7.481, 15.301], [-2.884, -4.996, 15.449], [1.45, -7.495, 15.35], [0.002, -5.0, 15.418], [-1.454, -2.507, 15.424], [2.876, -9.981, 15.399], [-1.435, -14.123, 16.555], [-2.871, -11.59, 16.504], [-4.275, -9.125, 16.497], [-0.03, -11.583, 16.465], [-1.416, -9.138, 16.36], [-2.817, -6.692, 16.483], [1.381, -9.165, 16.415], [-0.001, -6.721, 16.427], [-1.431, -4.172, 16.534], [-4.36, -14.169, 16.527], [-5.758, -11.663, 16.529], [-0.036, -1.651, 16.514], [-5.781, -6.678, 16.541], [-4.401, -23.246, 19.217], [-2.779, -19.719, 19.224], [-8.378, -23.594, 19.217], [-6.68, -20.079, 19.241], [-2.142, -26.449, 19.221], [-7.645, -30.426, 19.238], [-6.085, -26.807, 19.177], [-6.28, -24.558, 22.561], [-4.636, -20.995, 22.577], [-2.998, -17.43, 22.573], [-8.541, -21.354, 22.596], [-4.029, -27.756, 22.564], [-2.374, -24.202, 22.576], [-7.921, -28.114, 22.563], [-8.15, -25.865, 25.8], [-6.504, -22.302, 25.8], [-4.859, -18.739, 25.8], [-3.213, -15.176, 25.8], [-5.887, -29.072, 25.8], [-4.241, -25.508, 25.8], [-2.596, -21.945, 25.8], [-4.447, -23.252, 29.003], [-2.802, -19.689, 29.003], [-8.356, -23.608, 29.003], [-6.71, -20.045, 29.003], [-2.184, -26.458, 29.003], [-7.738, -30.378, 29.003], [-6.093, -26.815, 29.003]]}, "structure_relaxed_by_DFT": {"cell_angstrom": [[-7.2, -7.482, 0.0], [2.88, -9.977, 0.0], [0.0, 0.0, 34.503]], "elements": ["Al", "Al", "Al", "Al", "Al", "Al", "Al", "Al", "Al", "Al", "Al", "Al", "Al", "V", "V", "V", "V", "V", "V", "V", "V", "V", "V", "V", "V", "V", "C", "C", "C", "C", "C", "C", "C", "C", "C", "C", "C", "C", "C", "V", "V", "V", "V", "V", "V", "V", "V", "V", "V", "V", "V", "V", "Al", "Al", "Al", "Al", "Al", "Al", "Al", "Al", "Al", "Al", "Al", "Al", "Al", "V", "V", "V", "V", "V", "V", "V", "V", "V", "V", "V", "V", "V", "C", "C", "C", "C", "C", "C", "C", "C", "C", "C", "C", "C", "C", "V", "V", "V", "V", "V", "V", "V", "V", "V", "V", "V", "V", "V", "Ca", "Ca", "Ca", "Ca", "Ca", "Ca", "Ca", "Ca", "Ca", "Ca", "Ca", "Ca", "Ca", "Ca", "Ca", "Ca", "Ca", "Ca", "Ca", "Ca", "Ca", "Ca", "Ca", "Ca", "Ca", "Ca", "Ca", "Ca"], "positions_angstrom": [[-2.879, -13.303, 5.5], [-4.319, -10.809, 5.5], [-5.759, -8.315, 5.5], [-1.439, -10.809, 5.5], [-2.879, -8.315, 5.5], [-4.319, -5.821, 5.5], [0.001, -8.315, 5.5], [-1.439, -5.821, 5.5], [-2.879, -3.327, 5.5], [1.441, -5.821, 5.5], [0.001, -3.327, 5.5], [1.441, -10.809, 5.5], [-4.319, -15.797, 5.5], [-1.44, -14.133, 7.651], [-2.88, -11.639, 7.651], [-4.32, -9.145, 7.651], [-0.0, -11.639, 7.651], [-1.44, -9.145, 7.651], [-2.88, -6.651, 7.651], [1.44, -9.145, 7.651], [-0.0, -6.651, 7.651], [-1.44, -4.157, 7.651], [-4.32, -14.133, 7.651], [-5.76, -11.639, 7.651], [-0.0, -1.663, 7.651], [-5.76, -6.651, 7.651], [-2.88, -14.965, 8.779], [-4.32, -12.471, 8.779], [-5.76, -9.977, 8.779], [-1.44, -12.471, 8.779], [-2.88, -9.977, 8.779], [-4.32, -7.482, 8.779], [-0.0, -9.977, 8.779], [-1.44, -7.482, 8.779], [-2.88, -4.988, 8.779], [1.44, -7.482, 8.779], [-0.0, -4.988, 8.779], [-1.44, -2.494, 8.779], [-0.0, -0.0, 8.779], [-2.88, -13.302, 9.905], [-4.32, -10.808, 9.905], [-5.76, -8.314, 9.905], [-1.44, -10.808, 9.905], [-2.88, -8.314, 9.905], [-4.32, -5.82, 9.905], [0.0, -8.314, 9.905], [-1.44, -5.82, 9.905], [-2.88, -3.326, 9.905], [1.44, -5.82, 9.905], [0.0, -3.326, 9.905], [1.44, -10.808, 9.905], [-4.32, -15.796, 9.905], [-1.441, -14.133, 12.062], [-2.893, -11.649, 12.054], [-4.324, -9.151, 12.054], [0.001, -11.647, 12.051], [-1.446, -9.147, 12.043], [-2.881, -6.639, 12.054], [1.456, -9.15, 12.046], [0.002, -6.634, 12.047], [-1.438, -4.144, 12.056], [-4.315, -14.134, 12.055], [-5.762, -11.635, 12.055], [0.013, -1.668, 12.054], [-5.746, -6.655, 12.057], [-2.882, -13.303, 14.23], [-4.333, -10.809, 14.222], [-5.75, -8.321, 14.225], [-1.454, -10.816, 14.188], [-2.891, -8.308, 14.194], [-4.315, -5.813, 14.233], [0.006, -8.308, 14.164], [-1.438, -5.794, 14.206], [-2.879, -3.327, 14.226], [1.45, -5.802, 14.208], [0.008, -3.32, 14.227], [1.456, -10.824, 14.193], [-4.297, -15.802, 14.206], [-2.872, -14.965, 15.375], [-4.314, -12.475, 15.373], [-5.756, -9.973, 15.385], [-1.445, -12.471, 15.356], [-2.878, -9.968, 15.328], [-4.311, -7.471, 15.363], [-0.001, -9.978, 15.281], [-1.433, -7.473, 15.295], [-2.88, -4.983, 15.376], [1.451, -7.487, 15.304], [0.005, -4.987, 15.356], [-1.446, -2.493, 15.362], [2.885, -9.978, 15.344], [-1.439, -14.122, 16.487], [-2.87, -11.61, 16.44], [-4.287, -9.13, 16.447], [-0.02, -11.598, 16.411], [-1.414, -9.126, 16.364], [-2.838, -6.665, 16.434], [1.412, -9.152, 16.373], [0.014, -6.685, 16.386], [-1.434, -4.157, 16.462], [-4.336, -14.161, 16.449], [-5.756, -11.652, 16.469], [-0.019, -1.649, 16.456], [-5.765, -6.657, 16.466], [-4.461, -23.254, 19.218], [-2.804, -19.706, 19.229], [-8.381, -23.608, 19.22], [-6.701, -20.072, 19.222], [-2.178, -26.451, 19.217], [-7.712, -30.404, 19.222], [-6.121, -26.842, 19.224], [-6.292, -24.566, 22.531], [-4.649, -20.998, 22.54], [-3.009, -17.433, 22.533], [-8.554, -21.354, 22.541], [-4.037, -27.762, 22.529], [-2.387, -24.203, 22.533], [-7.935, -28.119, 22.532], [-8.142, -25.865, 25.749], [-6.496, -22.302, 25.749], [-4.85, -18.739, 25.749], [-3.205, -15.176, 25.749], [-5.879, -29.072, 25.749], [-4.233, -25.508, 25.749], [-2.588, -21.945, 25.749], [-4.439, -23.252, 28.952], [-2.793, -19.689, 28.952], [-8.348, -23.608, 28.952], [-6.702, -20.045, 28.952], [-2.176, -26.458, 28.952], [-7.73, -30.378, 28.952], [-6.085, -26.815, 28.952]]}, "work_of_adhesion_is_capped": "The calculated work to part is larger than the metal's own work of cohesion, so the work of adhesion is the latter. The work to part is the interface's, and a margin of under about 0.1 J/m² doesn't settle which would break first.", "run_times": ["search of a film's placings with PET-MAD (132 atoms): 34 s on 16 vCPUs (Intel Xeon).", "r²SCAN+rVV10 relaxation of a slab, 5 runs (28 to 132 atoms): 24 to 440 s each on 16 vCPUs (AMD EPYC, Intel Xeon)."]}